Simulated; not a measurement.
{"formula": "LiCaAlN2", "space_group": "P2_1/c", "property": "lattice thermal conductivity", "of": {"temperature_K": 600}, "method": {"name": "the phonons' Boltzmann equation with three-phonon, four-phonon and isotope scattering, and wave-like tunnelling between branches, on forces from r²SCAN", "program": "The DFT code, phono3py 4.13 and FourPhonon 1.3, with our own scripts for the force constants", "known_error": "In our test of r²SCAN near 300 K on 44 crystals that are bonded in three dimensions, it lay typically 13% above single crystals' measured values and 50% above polycrystals', and one in ten was off by a factor of 2."}, "notes": ["The crystal is taken as perfectly ordered, and any mixing of its elements on one kind of site, as in a solid solution, would usually lower the conductivity, and greatly if their masses differ widely.", "The conductivity is a mean over directions, for the perfect lattice as it is at 0 K, whether or not that survives to this temperature.", "The force constants were fitted to the forces in 70 randomly displaced supercells, with Born charges found by perturbation theory with r²SCAN.", "The strongest bonds set the cubic forces' share, which says little of a loosely held atom.", "The carriers' medians are weighted by the heat that each mode carries, and that of the free path needn't be the product of the other two. These medians follow whichever modes still carry the heat, so more scattering can raise them.", "Branches are counted from the lowest at each wavevector.", "The phonons' mesh has 343 wavevectors, and a listed mode's share of the heat is that of all its equivalent wavevectors together. The modes nearest Γ also stand for the longer waves that the mesh misses, so their shares, and those of the lowest frequencies, depend on the mesh.", "Tunnelling between branches is in the conductivity, and is left out of the shares of the heat and of the medians.", "Wavevectors q are in the reciprocal axes of the conventional cell.", "The remaining notes are on the crystal's structure and ground state.", "The gap in r²SCAN is typically 20 to 30% too narrow, by our tests."], "values": {"conductivity_W_per_m_K": 4.8, "conductivity_by_axis_W_per_m_K": {"a": 4.4, "b": 5.0, "c": 5.1}, "principal_conductivities_W_per_m_K": [4.2, 5.0, 5.3], "isotopically_pure_conductivity_W_per_m_K": 4.9, "conductivity_in_100_nm_grains_W_per_m_K": 3.8, "conductivity_by_axis_within_one_100_nm_grain_W_per_m_K": {"a": 3.6, "b": 3.9, "c": 4.1}, "frequency_below_which_heat_is_carried_in_100_nm_grains_cm-1": {"50%": 113, "90%": 295}, "percent_of_heat_by_the_lowest_three_branches_in_100_nm_grains": 65, "lattice_thermal_diffusivity_mm2_per_s": 1.5, "isochoric_heat_capacity_MJ_per_m3_K": 3.31, "heat_carriers": {"median_free_path_nm": 21, "median_speed_km_per_s": 5.4, "median_lifetime_ps": 3.7, "percent_of_heat_capacity_that_carries_half_the_heat": 0.48}, "frequency_below_which_heat_is_carried_cm-1": {"50%": 99, "90%": 254}, "percent_of_heat_by_frequency_cm-1": {"0 to 50": 13, "50 to 100": 38, "100 to 150": 23, "150 to 200": 10, "200 to 250": 6, "250 to 300": 3, "300 to 350": 2, "350 to 400": 1, "over 400": 4}, "percent_of_heat_by_branch": {"1": 19, "2": 33, "3": 21, "4": 2, "5": 3, "6": 2, "7 to 60": 19}, "modes_that_carry_the_most_heat": [{"branch": 2, "at": "q = (0, 1/7, 0)", "equivalent_wavevectors": 2, "frequency_cm-1": 46, "speed_km_per_s": 6.5, "lifetime_ps": 32, "percent_of_heat": 5.4}, {"branch": 3, "at": "q = (0, 0, 1/7)", "equivalent_wavevectors": 2, "frequency_cm-1": 73, "speed_km_per_s": 8.7, "lifetime_ps": 8.5, "percent_of_heat": 3.3}, {"branch": 3, "at": "q = (1/7, 0, 0)", "equivalent_wavevectors": 2, "frequency_cm-1": 75, "speed_km_per_s": 8.9, "lifetime_ps": 7.7, "percent_of_heat": 3.1}, {"branch": 3, "at": "q = (1/7, 1/7, 0)", "equivalent_wavevectors": 4, "frequency_cm-1": 99, "speed_km_per_s": 8.8, "lifetime_ps": 4.5, "percent_of_heat": 2.8}, {"branch": 3, "at": "q = (0, 1/7, 1/7)", "equivalent_wavevectors": 4, "frequency_cm-1": 96, "speed_km_per_s": 8.6, "lifetime_ps": 4.6, "percent_of_heat": 2.8}, {"branch": 2, "at": "q = (0, 1/7, 1/7)", "equivalent_wavevectors": 4, "frequency_cm-1": 65, "speed_km_per_s": 6.0, "lifetime_ps": 8.8, "percent_of_heat": 2.6}, {"branch": 2, "at": "q = (0, 0, 1/7)", "equivalent_wavevectors": 2, "frequency_cm-1": 47, "speed_km_per_s": 5.8, "lifetime_ps": 15, "percent_of_heat": 2.5}, {"branch": 3, "at": "q = (0, 1/7, 0)", "equivalent_wavevectors": 2, "frequency_cm-1": 60, "speed_km_per_s": 8.5, "lifetime_ps": 7.2, "percent_of_heat": 2.1}], "heat_capacity_weighted_anharmonic_linewidth_percent_of_frequency": 3.1, "cubic_forces_at_classical_thermal_displacements_percent_of_harmonic": 20, "four_phonon_percent_of_heat_carrying_phonons_scattering": 11, "tunnelling_percent_of_conductivity": 16}, "structure": {"cell": {"a": 5.751, "b": 6.845, "c": 5.783, "beta": 90.19}, "sites": [["Li", "4e", 0.132, 0.099, 0.0913], ["Ca", "4e", 0.4723, 0.1284, 0.759], ["Al", "4e", 0.1205, 0.6397, 0.0736], ["N", "4e", 0.2116, 0.1067, 0.4344], ["N", "4e", 0.2314, 0.647, 0.3928]], "relaxed_in": "r²SCAN", "starting_structure": "a calculated one from the Materials Project"}, "ground_state": {"method": "r²SCAN", "program": "dft", "energy_above_hull_meV_per_atom": 0, "magnetic_order": "none"}, "notes_on_the_results": {"notes": ["The direction of the lowest principal value lies 24° from a.", "The conductivity would be 11% higher without four-phonon scattering, and unchanged in the relaxation-time approximation.", "Our own correction for the longest sound waves, which phono3py's mesh samples poorly, gives 15% of the conductivity.", "The grains' walls are taken to scatter every phonon. The conductivity in grains includes 0.76 W/(m K) of tunnelling, which was calculated again with the walls' scattering added to the modes' widths. The values by axis within one grain include tunnelling.", "Tunnelling isn't calculated again for the mean values without four-phonon scattering and with one isotope of each element, but is held at 0.76 W/(m K).", "By the fitted force constants, the lowest optical mode at Γ is 135 cm⁻¹, with 83% of its kinetic energy on Ca; and the lowest mode of the waves that double the cell, at q = (0, 1/2, 0), is 111 cm⁻¹, with 57% of its kinetic energy on Ca, 21% on Al and 16% on N. A mode can be low because its atoms are heavy, so these shares needn't show which atom is held most loosely.", "A separate calculation of its harmonic spectrum, by frozen waves, found no imaginary mode at its own wavevectors."]}, "run_times": {"this_property": ["Drawing of randomly displaced supercells: 1 s on 4 vCPUs (AMD EPYC).", "r²SCAN single point, 66 runs: from 7 s (60 atoms, 2×2×2 k-mesh) to 17 s (100 atoms, 4 k-points) on 16 vCPUs, summing to 11 min.", "r²SCAN single point, 8 runs (60 atoms, 6 k-points): 13 to 19 s each on 4 vCPUs (AMD EPYC), summing to 2.1 min.", "r²SCAN DFPT permittivity and Born charges with their ground state (20 atoms, 36 k-points, further k-points of its own for the field's response): 16 s on 16 vCPUs (AMD EPYC).", "phono3py and FourPhonon, phonon Boltzmann transport with three-phonon scattering and randomly sampled four-phonon processes, after a fit of force constants to given forces (20 atoms, 343 three-phonon q-points): 6.5 min on 16 vCPUs (AMD EPYC).", "Together these used 4.9 vCPU-hours."]}}